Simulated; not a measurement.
{"series": "Core levels of the products of the adsorption of the halogens on bare Mo(110)", "what_changes": "the halogen", "about": "These values are gathered from the members' own records, and the series may have further members that aren't given here. A pair of members is compared in the methods that have both. The methods disagree on it if two put it in opposite orders, each by more than any stated margin, and it's otherwise too close to tell if one is within that margin. Signs are counted likewise. A percentage is null where the mean size is within the margin. Agreement between methods doesn't show that they're right.", "quantities": [{"quantity": "shift of the named atom's line from the free molecule's, in eV", "methods_and_checks": ["Plane-wave PAW DFT in VASP 6.6.1, as the difference of total energies with and without a core hole, corrected on a surface for the hole's periodic images. Each functional takes the same structure, which r²SCAN+rVV10 in our DFT code relaxed, mostly from a learned potential's proposal. Each element's binding energies are tied to one measured line, so the functionals' agreement on their size shows little, and it's their changes between members that test them. The runs have a frozen core, and on our test molecules r²SCAN's 2p shifts of Al, Si, P and S were on average 6 to 7% larger than all-electron PySCF's, by up to 0.6 eV, and some metals' were off by as large a share or more. A small shift whose initial- and final-state parts nearly cancel can be off by a larger one. A member with unlike atoms of an element gives the sort that its note names. Unless the quantity names an element, that atom can be of another element from one member to the next, as the one that binds comes first. Outside metals each face has its own zero, its vacuum level, so a change of binding energy between faces includes that of their potentials, and spectra wouldn't show it as it stands. Members can differ in their site and coverage, and their own records have the known errors."], "members": [{"member": "F2", "note": "1s of F, bonded to 3 Mo of the surface; counted from free F2's F bonded to F; its sort is unchecked against measurements", "r²SCAN": -7.45, "RPBE": -7.62, "PBEsol": -7.37}, {"member": "Cl2", "note": "2p3/2 of Cl, bonded to 3 Mo of the surface; counted from free Cl2's Cl bonded to Cl", "r²SCAN": -3.86, "RPBE": -3.93, "PBEsol": -3.67}, {"member": "Br2", "note": "3d5/2 of Br, bonded to 3 Mo of the surface; counted from free Br2's Br bonded to Br", "r²SCAN": -3.2, "RPBE": -3.24, "PBEsol": -3.03}], "agreement": {"margin": 0.1, "all methods": {"on_each_member's_sign": {"agree": 3, "disagree": 0}, "on_each_pair's_order": {"agree": 3, "disagree": 0}}, "RPBE against r²SCAN": {"on_each_member's_sign": {"agree": 3, "disagree": 0}, "on_each_pair's_order": {"agree": 3, "disagree": 0}, "mean_difference": -0.0933, "mean_absolute_difference_as_percent_of_the_mean_size": 1.9, "mean_absolute_difference_in_changes_between_members_as_percent_of_their_mean_size": 3.1}, "PBEsol against r²SCAN": {"on_each_member's_sign": {"agree": 3, "disagree": 0}, "on_each_pair's_order": {"agree": 3, "disagree": 0}, "mean_difference": 0.147, "mean_absolute_difference_as_percent_of_the_mean_size": 3.0, "mean_absolute_difference_in_changes_between_members_as_percent_of_their_mean_size": 2.6}}}, {"quantity": "shift from the substrate's own line, of a surface atom that the species has changed, in eV", "methods_and_checks": ["Plane-wave PAW DFT in VASP 6.6.1, as the difference of total energies with and without a core hole, corrected on a surface for the hole's periodic images. Each functional takes the same structure, which r²SCAN+rVV10 in our DFT code relaxed, mostly from a learned potential's proposal. Each element's binding energies are tied to one measured line, so the functionals' agreement on their size shows little, and it's their changes between members that test them. The runs have a frozen core, and on our test molecules r²SCAN's 2p shifts of Al, Si, P and S were on average 6 to 7% larger than all-electron PySCF's, by up to 0.6 eV, and some metals' were off by as large a share or more. A small shift whose initial- and final-state parts nearly cancel can be off by a larger one. A member with unlike atoms of an element gives the sort that its note names. Unless the quantity names an element, that atom can be of another element from one member to the next, as the one that binds comes first. Outside metals each face has its own zero, its vacuum level, so a change of binding energy between faces includes that of their potentials, and spectra wouldn't show it as it stands. Members can differ in their site and coverage, and their own records have the known errors."], "members": [{"member": "F2", "note": "3d5/2 of surface Mo bonded to 10 Mo, and to 2 F of the species; its sort is unchecked against measurements", "r²SCAN": 0.13, "RPBE": 0.1, "PBEsol": 0.12}, {"member": "Cl2", "note": "3d5/2 of surface Mo bonded to 10 Mo, and to Cl of the species", "r²SCAN": -0.15, "RPBE": -0.17, "PBEsol": -0.16}, {"member": "Br2", "note": "3d5/2 of surface Mo bonded to 10 Mo, and to Br of the species", "r²SCAN": -0.17, "RPBE": -0.19, "PBEsol": -0.19}], "agreement": {"margin": 0.1, "all methods": {"on_each_member's_sign": {"agree": 2, "disagree": 0, "too_close_to_tell": 1}, "on_each_pair's_order": {"agree": 2, "disagree": 0, "too_close_to_tell": 1}}, "RPBE against r²SCAN": {"on_each_member's_sign": {"agree": 2, "disagree": 0, "too_close_to_tell": 1}, "on_each_pair's_order": {"agree": 2, "disagree": 0, "too_close_to_tell": 1}, "mean_difference": -0.0233, "mean_absolute_difference_as_percent_of_the_mean_size": 15.6, "mean_absolute_difference_in_changes_between_members_as_percent_of_their_mean_size": 3.3}, "PBEsol against r²SCAN": {"on_each_member's_sign": {"agree": 3, "disagree": 0}, "on_each_pair's_order": {"agree": 2, "disagree": 0, "too_close_to_tell": 1}, "mean_difference": -0.0133, "mean_absolute_difference_as_percent_of_the_mean_size": 8.9, "mean_absolute_difference_in_changes_between_members_as_percent_of_their_mean_size": 3.3}}}]}